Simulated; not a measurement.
{"formula": "Ti2BiS", "space_group": "R-3m", "property": "Bader charges", "method": {"name": "r²SCAN, with Bader's analysis of the density", "program": "our DFT code", "known_error": "In our tests on over 100 crystals, our DFT code's and VASP's mean charges of an element differed by 0.01 e in the median, and by about 0.3 e at most, in perchlorates, where our DFT code's match a calculation with all the electrons."}, "notes": ["A Bader charge is not an oxidation state: in a salt it's usually smaller, and in an alloy it also counts how the atoms share the space.", "Our own script averages the atoms' charges, and gives any maximum of the density on a bond between two like atoms of a non-metal or metalloid to those atoms.", "Electrons between the atoms, as in an electride, count as an atom's unless the density has a maximum there.", "The values leave out spin–orbit coupling."], "values": {"mean_charges_e": {"Ti": 1.34, "Bi": -0.95, "S": -1.73}, "mean_basin_volumes_Å3": {"Ti": 11.1, "Bi": 31.7, "S": 21.1}}, "structure": {"cell": {"a": 3.654, "c": 19.441}, "sites": [["Ti", "6c", 0, 0, 0.2256], ["Bi", "3a", 0, 0, 0], ["S", "3b", 0, 0, 0.5]], "relaxed_in": "r²SCAN", "starting_structure": "a calculated one from the Alexandria database"}, "ground_state": {"method": "r²SCAN", "program": "our DFT code", "energy_above_hull_meV_per_atom": 97, "magnetic_order": "none"}, "run_times": {"this_property": ["Our DFT code, r²SCAN single point with Bader charges (4 atoms, 2,916 k-points): 21 s on 4 vCPUs (Intel Xeon)."]}}